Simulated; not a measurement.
{"formula": "Li2ZrO3", "space_group": "C2/c", "property": "relaxed structure and ground state", "method": {"name": "LAK", "program": "VASP 6.6.1", "in_general": "The crystal is relaxed with density functional theory in VASP, a plane-wave PAW code, using LAK, a meta-GGA functional, with spin. DFT starts from a learned potential's guess (PET-MAD or PET-OMat) where that lies near the starting structure, and from the starting structure too where the guess goes far. A few collinear magnetic orders are tried wherever a moment survives, and the relaxation keeps the starting symmetry unless such an order lowers it. All this is at 0 K, for perfectly ordered crystals, without zero-point energy, spin–orbit coupling, a Hubbard U or long-range dispersion forces. VASP gives the energies, forces and stresses, and our own optimiser moves the atoms and the cell, with the stress corrected for the finite cutoff."}, "structure": {"cell": {"a": 5.467, "b": 9.072, "c": 5.476, "beta": 113.02}, "sites": [["Li", "4e", 0, 0.237, 0.25], ["Li", "4e", 0, 0.926, 0.25], ["Zr", "4e", 0, 0.591, 0.25], ["O", "4c", 0.25, 0.25, 0], ["O", "8f", 0.2302, 0.4248, 0.5184]], "relaxed_in": "LAK", "starting_structure": "a calculated one from the Materials Project", "before_relaxation": {"space_group": "C2/c", "cell": {"a": 5.349, "b": 9.029, "c": 5.385, "beta": 111.78}, "sites": [["Li", "4e", 0, 0.2403, 0.25], ["Li", "4e", 0, 0.9242, 0.25], ["Zr", "4e", 0, 0.5913, 0.25], ["O", "4c", 0.25, 0.25, 0], ["O", "8f", 0.2321, 0.4241, 0.5117]]}}, "values": {"volume_Å3_per_atom": 10.42, "density_g_per_cm3": 4.07, "formation_energy_eV_per_atom": -2.96, "band_gap_eV": 4.58, "least_direct_gap_eV": 4.58, "magnetic_order": "none"}, "notes_on_the_results": {"notes": ["Relaxed Li₂ZrO₃: space group C2/c, 12 atoms in the primitive cell, 10.42 Å³ per atom, 4.07 g/cm³", "Neighbours: Li1 has 6 O (2 at 2.12 and 4 at 2.28 Å) [LiO₆ octahedron, angles 83 to 97°]. Li2 has 6 O (2 at 2.04, 2 at 2.20 and 2 at 2.46 Å) [LiO₆ octahedron, uneven bonds, angles 85 to 97°]. Zr has 6 O (2 at 2.09, 2 at 2.11 and 2 at 2.14 Å) [ZrO₆ octahedron, angles 82 to 93°]. O1 has 2 Zr at 2.09 Å and 4 Li (2 at 2.20 and 2 at 2.28 Å). O2 has 4 Li at 2.04 to 2.46 Å and 2 Zr at 2.11 and 2.14 Å. The shortest Li–Li distance is 2.82 Å, Li–Zr 3.02 Å and Zr–Zr 3.20 Å.", "Formation energy: −2.960 eV per atom, from bcc Li (space group Im-3m), hcp Zr (space group P6_3/mmc) and O₂ molecules.", "Magnetism: no moments survive from a start with parallel spins.", "Band gap (LAK): 4.58 eV, direct, at the zone-boundary point k = (0, 1, 0). Here k is in the reciprocal axes of the conventional cell."]}, "run_times": {"this_calculation": ["VASP, LAK single point, 2 runs (12 atoms): 4.8 min (36 k-points, spin-polarised, light settings) and 7.8 min (180 k-points) on 4 vCPUs (AMD EPYC).", "The learned potential PET-OMat, finite-difference Hessian to precondition DFT's relaxation (12 atoms): 10 s on 4 vCPUs (Intel Xeon).", "VASP, LAK relaxation (12 atoms, 36 k-points, 10 steps): 7.9 min on 16 vCPUs (Intel Xeon).", "VASP, LAK single point with band energies (12 atoms, 84 k-points, bands at 160 k-points): 5.0 min on 16 vCPUs (AMD EPYC).", "Together these used 4.3 vCPU-hours."]}}